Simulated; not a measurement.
{"formula": "Cu2B2SeS3", "space_group": "C2", "property": "point defect", "of": {"defect": "Ho on Cu's site"}, "method": {"name": "HSE06 supercell at one k-point, with the atoms held where r²SCAN left them after a search in PBEsol, and corrected for its size, with the 4f electrons of Ho held in the core, as many as Ho³⁺ has", "program": "VASP 6.6.1, with our DFT code for the band gap and the permittivities, and pydefect 0.10.1 for the correction", "known_error": "This sort of defect wasn't checked systematically, but donors' levels deeper than 0.1 eV were 0.3 eV from measured ones on average, and anion vacancies' 0.5 eV; any level at which the 4f shell of Ho gains or loses an electron is missing, and so is any charge that needs one."}, "notes": ["Charges from +2 to −4 were calculated, in a supercell of 64 atoms whose images lie 10.2 Å apart. There, at one mean-value k-point, away from Γ, VASP relaxed 32 defect structures with PBEsol, and then, with r²SCAN, the best at each charge that the defect held. A relaxation stops, often at its first step in the second functional, once it is predicted to gain under 4 meV more in the first or 8 meV in the second, and that gain is counted. One that runs out of steps may have up to 50 meV left. The size correction (after Kumagai and Oba) uses a static permittivity of 9.2 to 9.5 by axis.", "Only the nearest neighbours are listed, so longer bonds may be left out.", "The remaining notes are on the crystal's structure and ground state.", "r²SCAN puts Cu's and Ag's filled d levels too high, so such a compound's gap is typically 0.6 to 1.1 eV too narrow, and can close."], "caution": "Some of these results are doubtful; see the notes after them.", "structure": {"cell": {"a": 10.436, "b": 5.014, "c": 5.116, "beta": 118.37}, "sites": [["Cu", "4c", 0.1335, 0, 0.8728], ["B", "4c", 0.1283, 0.5226, 0.3879], ["Se", "2a", 0, 0.3104, 0], ["S", "2b", 0, 0.7168, 0.5], ["S", "4c", 0.2499, 0.7674, 0.3059]], "relaxed_in": "r²SCAN", "starting_structure": "a calculated one from the Open Quantum Materials Database"}, "values": {"host_band_gap_eV": 2.57, "stable_charges": [2, 0], "further_charges_may_be_stable": true, "transition_levels": [{"charges": "+2/0", "above_valence_band_eV": 1.46, "below_conduction_band_eV": 1.11}]}, "ground_state": {"method": "r²SCAN", "program": "our DFT code", "energy_above_hull_meV_per_atom": 21, "magnetic_order": "none"}, "notes_on_the_results": {"notes": ["VASP then ran HSE06 on seven of the defect's structures and on the perfect cell, with the atoms held. Those are the states that were stable in r²SCAN or might become so, and the hybrid hasn't tested any other charge. The valence-band top is the perfect cell's highest level, moved by r²SCAN's step from its k-point to the true top, and the gap of 2.6 eV is HSE06's by our DFT code.", "As the Fermi level rises through the gap, the defect's charge goes from +2 to 0. (+2/0) lies 1.46 eV above the valence-band top and 1.11 eV below the conduction-band bottom. It takes more than one electron at once, but there the charge +1 lies 0.05 eV higher, so near that a negative U isn't shown. No negative state was found to be stable in the gap (though the crossing (0/−3) lies only 0.01 eV inside the conduction band).", "At a charge of +2, it has 3 S at 2.51 to 2.54 Å, 2 Se at 2.82 to 3.09 Å, 1 Cu at 2.93 Å and 1 B at 2.98 Å, where Cu had 3 S at 2.25 to 2.28 Å and 1 Se at 2.38 Å, and lies 0.6 Å off the site. At a charge of 0, it has 3 S at 2.47 to 2.67 Å, 1 B at 2.55 Å, 1 Cu at 2.93 Å and 1 Se at 3.06 Å, where Cu had 3 S at 2.25 to 2.28 Å and 1 Se at 2.38 Å, and lies 0.9 Å off the site, and one S atom has moved 1.0 Å away from the defect's site.", "Where this defect's charge is −1, −2, −3 or −4, an atom has left its site, or a carrier lies some way off, so the defect has no clear centre. The size correction's point charge is then put at whichever of several places, among the defect's parts, makes the correction largest. One point charge describes so extended a defect only roughly, so those energies and their levels are less sure.", "At a charge of −4 at least one starting structure didn't settle, or rearranged the whole cell, and is left out. The 4f electrons of Ho are held in the core, so any band edge, level or trapping that they would bring is left out.", "HSE06 often makes so wide a gap too narrow, by a few tenths of an eV or, in the widest, by over 2 eV, so levels may lie further from one edge or both than is given, and one just inside the true gap may be missed.", "At one or more charges, the potentials at the distant atoms, on which the correction for the supercell's size is aligned, disagree among themselves. So that correction is unusually uncertain there, and the values that it's likeliest to spoil aren't given."]}, "run_times": {"this_property": ["Our DFT code, r²SCAN single point (8 atoms, 75 k-points): 9 s on 4 vCPUs (AMD EPYC).", "Our DFT code, HSE06 single point with band energies (8 atoms, 75 k-points, bands at 3 k-points): 45 s on 16 vCPUs (AMD EPYC).", "Our DFT code, r²SCAN single point with band energies (8 atoms, 180 k-points, bands at 4 k-points): 15 s on 4 vCPUs (AMD EPYC).", "Our DFT code, r²SCAN DFPT Γ-point phonons, permittivity and Born charges with their ground state (8 atoms, 128 k-points, further k-points of its own for the field's response): 28 s on 16 vCPUs (AMD EPYC).", "pydefect, finite-size charge corrections, 37 runs: 2 to 4 s each on 4 vCPUs, summing to 88 s.", "Its runs, timed or not, include those on the perfect crystal, and the semilocal search for the defect's structures."]}}